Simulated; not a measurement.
{"formula": "Y3In3ZrSe8", "space_group": "R-3m", "property": "Bader charges", "method": {"name": "r²SCAN+rVV10, with Bader's analysis of the density", "program": "our DFT code", "known_error": "In our tests on over 100 crystals, our DFT code's and VASP's mean charges of an element differed by 0.01 e in the median, and by about 0.3 e at most, in perchlorates, where our DFT code's match a calculation with all the electrons."}, "notes": ["Sites are numbered by element in the order of the structure's list, and are given only where an element's atoms differ by 0.05 e or more.", "A Bader charge is not an oxidation state: in a salt it's usually smaller, and in an alloy it also counts how the atoms share the space.", "Our own script averages the atoms' charges, and gives any maximum of the density on a bond between two like atoms of a non-metal or metalloid to those atoms."], "caution": "The crystal's structure or ground state is in some doubt; see the notes after the results.", "structure": {"cell": {"a": 8.073, "c": 22.926}, "sites": [["Y", "9d", 0.5, 0, 0.5], ["In", "9e", 0.5, 0, 0], ["Zr", "3b", 0, 0, 0.5], ["Se", "6c", 0, 0, 0.2372], ["Se", "18h", 0.1591, 0.8409, 0.5689]], "relaxed_in": "r²SCAN+rVV10", "starting_structure": "a calculated one from the Alexandria database"}, "values": {"mean_charges_e": {"Y": 1.93, "In": 0.68, "Zr": 2.04, "Se": -1.23}, "charges_of_unlike_sites_e": {"Se1": -1.29, "Se2": -1.22}, "mean_basin_volumes_Å3": {"Y": 15.2, "In": 28.6, "Zr": 13.8, "Se": 34.8}}, "ground_state": {"method": "r²SCAN+rVV10", "program": "our DFT code", "energy_above_hull_meV_per_atom": 34, "magnetic_order": "none"}, "notes_on_the_results": {"notes": ["The remaining notes are on the crystal's structure and ground state.", "In r²SCAN+rVV10, a gap as narrow as this crystal's is often half the real one, or less."]}, "run_times": {"this_property": ["Our DFT code, r²SCAN+rVV10 single point with Bader charges (15 atoms, 108 k-points): 45 s on 4 vCPUs (AMD EPYC)."]}}